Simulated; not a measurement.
{"formula": "CaRh2B2", "space_group": "Fddd", "property": "Bader charges", "method": {"name": "r²SCAN, with Bader's analysis of the density", "program": "our DFT code", "known_error": "In our tests on over 100 crystals, our DFT code's and VASP's mean charges of an element differed by 0.01 e in the median, and by about 0.3 e at most, in perchlorates, where our DFT code's match a calculation with all the electrons."}, "notes": ["A Bader charge is not an oxidation state: in a salt it's usually smaller, and in an alloy it also counts how the atoms share the space.", "Our own script averages the atoms' charges, and gives any maximum of the density on a bond between two like atoms of a non-metal or metalloid to those atoms.", "Electrons between the atoms, as in an electride, count as an atom's unless the density has a maximum there."], "structure": {"origin_choice": 2, "cell": {"a": 5.923, "b": 9.224, "c": 10.514}, "sites": [["Ca", "8a", 0.125, 0.125, 0.125], ["Rh", "16g", 0.125, 0.125, 0.4946], ["B", "16f", 0.125, 0.4488, 0.125]], "relaxed_in": "r²SCAN", "starting_structure": "a measured one from the Crystallography Open Database"}, "values": {"mean_charges_e": {"Ca": 1.46, "Rh": -0.64, "B": -0.09}, "mean_basin_volumes_Å3": {"Ca": 13.2, "Rh": 19.0, "B": 10.3}}, "ground_state": {"method": "r²SCAN", "program": "our DFT code", "energy_above_hull_meV_per_atom": 0, "magnetic_order": "none"}, "run_times": {"this_property": ["Our DFT code, r²SCAN single point with Bader charges (10 atoms, 9×9×9 k-mesh): 46 s on 4 vCPUs (Intel Xeon)."]}}